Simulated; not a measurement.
{"formula": "C", "space_group": "R-3m", "property": "phonon spectrum", "method": {"name": "harmonic phonons by finite displacements in r²SCAN+rVV10", "program": "Our DFT code for the forces and phonopy 4.13 for the dynamical matrices, with our own scripts for the force constants, their interpolation and the sums", "known_error": "In our tests of r²SCAN, 11 of 136 crystals with a measured structure had an imaginary mode, and in 7 crystals whose lowest mode was at 20i to 73i cm⁻¹, VASP's lay within 9 cm⁻¹ of it. Those tests had phonopy's usual interpolation, and not this one, which hasn't been tested against measurement. It's least sure for the softest sound waves, which it can make too stiff or too soft, above all in layers, chains or molecules."}, "notes": ["The force constants are from frozen waves at 20 distinct wavevectors, on a superlattice that is at least 17 Å across. The softest waves were calculated again with more k-points.", "The electrons are smeared by 0.15 eV, which weakens any anomaly that comes from the Fermi surface.", "The zone's boundary is listed only where a wave doubles the cell.", "In a metal an imaginary mode can depend on the functional: in our test on a compound without moments, one of about 70i cm⁻¹ in r²SCAN was a real 75 in PBEsol.", "The k-points can move a metal's low modes far: in our tests a denser mesh raised one by half in one metal, and made a large imaginary one real in another.", "A negative frequency is an imaginary one.", "Wavevectors q are in the reciprocal axes of the conventional cell."], "caution": "Some of these results are doubtful; see the notes after them.", "structure": {"cell": {"a": 2.455, "c": 20.621}, "sites": [["C", "6c", 0, 0, 0.0811], ["C", "6c", 0, 0, 0.2523]], "relaxed_in": "r²SCAN+rVV10", "starting_structure": "a calculated one from the Materials Project"}, "values": {"has_imaginary_modes": true, "most_imaginary_frequency_cm-1": -34, "most_imaginary_at": "q = (0, 0, 3/2)", "highest_frequency_cm-1": 1643, "optical_frequencies_at_gamma_cm-1": [-9, -9, 132, 884, 885, 1592, 1592, 1593, 1593], "frequencies_at_zone_boundary_cm-1": {"q = (0, 0, 3/2)": [-34, -34, 32, 32, 90, 95, 882, 886, 1587, 1587, 1600, 1600], "q = (1/2, 0, 1/2)": [483, 499, 638, 638, 641, 647, 1363, 1366, 1367, 1371, 1416, 1417], "q = (0, 1/2, 1)": [489, 493, 638, 638, 642, 646, 1364, 1365, 1369, 1369, 1415, 1418]}, "dispersion_cm-1": {"(ζ, 0, 0)": {"ζ = 0": [-9, -9, 0, 0, 0, 132, 884, 885, 1592, 1592, 1593, 1593], "ζ = 3/8": [338, 362, 598, 598, 744, 749, 1121, 1126, 1437, 1439, 1531, 1533], "ζ = 3/4": [170, 196, 474, 474, 804, 807, 833, 835, 1495, 1497, 1620, 1621], "ζ = 1*": [-31, -31, 29, 29, 65, 114, 883, 886, 1589, 1589, 1599, 1599], "ζ = 9/8": [76, 119, 264, 267, 422, 424, 873, 875, 1560, 1565, 1635, 1637], "ζ = 3/2": [489, 493, 638, 638, 642, 646, 1364, 1365, 1369, 1369, 1415, 1418]}, "(ζ, ζ, 0)": {"ζ = 0": [-9, -9, 0, 0, 0, 132, 884, 885, 1592, 1592, 1593, 1593], "ζ = 1/6*": [201, 240, 613, 614, 811, 815, 853, 859, 1462, 1463, 1591, 1593], "ζ = 1/4": [389, 409, 690, 695, 867, 867, 1101, 1105, 1384, 1384, 1439, 1441], "ζ = 1/3*": [543, 545, 551, 554, 1023, 1023, 1239, 1239, 1241, 1241, 1336, 1341], "ζ = 1/2": [489, 493, 638, 638, 642, 646, 1364, 1365, 1369, 1369, 1415, 1418]}, "(0, 0, ζ)": {"ζ = 0": [-9, -9, 0, 0, 0, 132, 884, 885, 1592, 1592, 1593, 1593], "ζ = 3/8*": [-20, -20, 18, 18, 26, 129, 884, 885, 1591, 1591, 1595, 1595], "ζ = 3/4*": [-28, -28, 26, 26, 50, 122, 883, 886, 1590, 1590, 1598, 1598], "ζ = 9/8*": [-32, -32, 30, 30, 73, 109, 882, 886, 1588, 1588, 1599, 1599], "ζ = 3/2": [-34, -34, 32, 32, 90, 95, 882, 886, 1587, 1587, 1600, 1600]}}, "density_of_states": {"bin_width_cm-1": 100, "percent_of_modes": [1, 4, 4, 5, 8, 4, 11, 9, 9, 3, 2, 3, 4, 7, 14, 8, 5], "percent_imaginary": "<0.1"}, "mean_frequency_cm-1": null, "zero_point_energy_meV_per_atom": null, "vibrational_entropy_J_per_K_mol_atoms": null, "isochoric_heat_capacity_J_per_K_mol_atoms": null}, "measured": ["Measured on C (diamond, Fd-3m): highest zone-centre phonon 1332 cm⁻¹ (single crystal, Raman).", "Measured on C (diamond, Fd-3m): highest zone-centre phonon 1332 cm⁻¹ (single crystal, T2g, Raman)."], "ground_state": {"method": "r²SCAN+rVV10", "program": "our DFT code", "energy_above_hull_meV_per_atom": 6, "magnetic_order": "none"}, "notes_on_the_results": {"notes": ["For the interpolation, each force constant is shared among its pair's periodic images, with weights that fall as the seventh power of their distance, and the shares are then adjusted to meet Born and Huang's conditions of rotational invariance and zero stress. That leaves the modes at the superlattice's own wavevectors as they were calculated.", "There are imaginary modes at 2 of the 20 wavevectors that were calculated. The lowest calculated mode is 34i cm⁻¹ at q = (0, 0, 3/2). It moves the atoms mostly perpendicular to c. So the crystal, as calculated, would distort at 0 K, unless zero-point motion prevents it. Heat can make such a structure stable, which harmonic phonons can't show.", "The sums over the modes don't count as values, since they need every mode to be real. With every imaginary mode taken as a real one of the same size, the sums over the zone give a mean frequency of 938 cm⁻¹, a zero-point energy of 174.5 meV per atom, and at 298 K an entropy of 5.7 and a heat capacity of 8.4 J/(K·mol of atoms).", "The dispersion's lines are in the reciprocal axes of the conventional cell, and run from Γ up to the wave that doubles the primitive cell. A point with * is interpolated, which is least sure for the lowest branches, and can make a real mode imaginary, or an imaginary one real.", "The remaining notes are on the crystal's structure and ground state.", "The crystal's relaxation moved far from the starting structure.", "Another structure of this formula, a measured one (COD 1200018) in space group R-3m too but with its atoms arranged differently, lies 6 meV per atom below the crystal.", "The ground state's bands, in r²SCAN+rVV10, touch or overlap only slightly, and that functional can close a real gap."]}, "run_times": {"this_property": ["Our DFT code, r²SCAN+rVV10 single point (4 atoms, 6,400 k-points): 16 s on 4 vCPUs (AMD EPYC).", "Our DFT code, r²SCAN+rVV10 single point, 91 runs: from 10 s (4 atoms, 12,544 k-points) to 2.2 min (32 atoms, 800 k-points) on 16 vCPUs, summing to 91 min.", "phonopy, phonon spectrum and thermal properties from given force constants (4 atoms): 2 s on 4 vCPUs (Intel Xeon).", "phonopy, phonon spectrum and thermal properties from given force constants (4 atoms): 6 s on 1 vCPU (Intel Xeon).", "phonopy, phonon density of states from given force constants (4 atoms): 2 s on 1 vCPU (Intel Xeon).", "phonopy, phonon dispersion from given force constants (4 atoms): 1 s on 1 vCPU (Intel Xeon).", "Together these used 24 vCPU-hours."]}}